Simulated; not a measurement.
{"formula": "Ta5Ru6Ga", "space_group": "Immm", "property": "Bader charges", "method": {"name": "r²SCAN, with Bader's analysis of the density", "program": "our DFT code", "known_error": "In our tests on over 100 crystals, our DFT code's and VASP's mean charges of an element differed by 0.01 e in the median, and by about 0.3 e at most, in perchlorates, where our DFT code's match a calculation with all the electrons."}, "notes": ["Sites are numbered by element in the order of the structure's list, and are given only where an element's atoms differ by 0.05 e or more.", "A Bader charge is not an oxidation state: in a salt it's usually smaller, and in an alloy it also counts how the atoms share the space.", "Our own script averages the atoms' charges, and gives any maximum of the density on a bond between two like atoms of a non-metal or metalloid to those atoms.", "Electrons between the atoms, as in an electride, count as an atom's unless the density has a maximum there.", "The values leave out spin–orbit coupling."], "values": {"mean_charges_e": {"Ta": 1.23, "Ru": -1.08, "Ga": 0.36}, "charges_of_unlike_sites_e": {"Ta1": 1.35, "Ta2": 1.19, "Ta3": 1.2, "Ru1": -0.98, "Ru2": -1.14}, "mean_basin_volumes_Å3": {"Ta": 13.3, "Ru": 17.6, "Ga": 11.8}}, "structure": {"cell": {"a": 4.426, "b": 6.111, "c": 13.594}, "sites": [["Ta", "2a", 0, 0, 0], ["Ta", "4i", 0, 0, 0.3334], ["Ta", "4j", 0.5, 0, 0.1709], ["Ru", "4h", 0, 0.2502, 0.5], ["Ru", "8l", 0, 0.2509, 0.1581], ["Ga", "2d", 0.5, 0, 0.5]], "relaxed_in": "r²SCAN", "starting_structure": "a calculated one from the Alexandria database"}, "ground_state": {"method": "r²SCAN", "program": "our DFT code", "energy_above_hull_meV_per_atom": 74, "magnetic_order": "none"}, "run_times": {"this_property": ["Our DFT code, r²SCAN single point with Bader charges (12 atoms, 480 k-points): 94 s on 4 vCPUs (Intel Xeon)."]}}